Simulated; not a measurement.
{"formula": "Ca5Ni9P7", "space_group": "P-6", "property": "orbital make-up of the electronic states", "method": {"name": "r²SCAN, with Löwdin's projections of the states", "program": "our DFT code", "known_error": "In our tests on 61 crystals, our DFT code and VASP agreed within 0.05 eV on a centre and 1 point on a share nine times in ten, but another choice of orbitals often changes a share by 10 to 60% of itself, and typically moves a centre by 0.1 eV, or by 0.3 for an early metal's d and 0.7 for a metal's p."}, "notes": ["Our DFT code projects the states on free atoms' orbitals, made orthogonal by Löwdin's method, and our own script averages over energy, so counts and shares are approximate.", "A shell's centre is the mean energy of the middle 80% of its filled states, over all its element's atoms, and its marks are the means around their 10% and 90% points. Its count includes its share of the bonds, so a formally empty shell has one too.", "Energies are from the Fermi level, and states are counted down to −12 eV, or −17 for P 3p. A shell may have gaps between its marks, so its centre is a mean and needn't be a level. Weight in a distant band can pull a mark far out, and the centre too.", "Densities of states are of both spins, and are converged to about 5%, except beside narrow peaks and in dips. Those at the Fermi level are averaged over about 0.1 eV, so beside a steep edge they take in its tail.", "The rest of the states lies in shells that aren't named, such as most elements' outer s, or in no orbital, as between the atoms. Most metals' empty p shells aren't projected on, so their neighbours' counts and shares take in part of that weight.", "The empty d shell of Ca is projected on for the shares, and not for the counts.", "The d shell of Ca is wide enough to take in part of the neighbours' states, so its weight at the Fermi level can be too high."], "caution": "The crystal's structure or ground state is in some doubt; see the notes after the results.", "structure": {"cell": {"a": 9.968, "c": 3.763}, "sites": [["Ca", "1a", 0, 0, 0], ["Ca", "1d", "1/3", "2/3", 0.5], ["Ca", "3j", 0.426, 0.2036, 0], ["Ni", "3j", 0.1281, 0.7277, 0], ["Ni", "3k", 0.0852, 0.3543, 0.5], ["Ni", "3k", 0.4811, 0.4509, 0.5], ["P", "1f", "2/3", "1/3", 0.5], ["P", "3j", 0.0901, 0.4827, 0], ["P", "3k", 0.2349, 0.2554, 0.5]], "relaxed_in": "r²SCAN", "starting_structure": "a calculated one from the Materials Project"}, "values": {"filled_shells": {"Ni 3d": {"electrons_per_atom": 8.9, "centre_eV": -2.19, "lower_mark_eV": -4.3, "upper_mark_eV": -0.9}, "P 3p": {"electrons_per_atom": 4.2, "centre_eV": -4.07, "lower_mark_eV": -6.2, "upper_mark_eV": -1.0}}, "states_at_the_fermi_level_per_eV_per_atom": 0.6, "mean_states_per_eV_per_atom_in_ranges_from_the_fermi_level": {"−1.5 to 0 eV": 0.94, "−0.3 to 0 eV": 0.53, "0 to 0.3 eV": 0.52, "0 to 1.5 eV": 0.34}, "shares_at_the_fermi_level_percent": {"Ni 3d": 59, "P 3p": 26, "Ca 3d": 8, "the rest": 7}, "states_at_the_fermi_level_per_eV_per_atom_of_its_element": {"Ca 3d": 0.2, "Ni 3d": 0.82, "P 3p": 0.46}}, "ground_state": {"method": "r²SCAN", "program": "our DFT code", "energy_above_hull_meV_per_atom": 75, "magnetic_order": "none"}, "notes_on_the_results": {"notes": ["Within 1.5 eV of the Fermi level the density of states, per eV and atom and averaged over about 0.1 eV, is highest (1.95) at the lower end of that range. Within 1.5 eV of the Fermi level it is lowest (0.049) at the upper end of that range.", "The remaining notes are on the crystal's structure and ground state.", "The crystal's relaxation moved far from the starting structure."]}, "run_times": {"this_property": ["Our DFT code, r²SCAN single point with density of states, 2 runs (21 atoms, 160 k-points, 1,152-point k-mesh for the density of states): 58 s to 2.1 min each on 16 vCPUs.", "Of these, the runs added for the analysis of the shells (methods run: r²SCAN) used 33 vCPU-minutes.", "Of these, the runs added for the analysis of the Fermi level (methods run: r²SCAN) used 15 vCPU-minutes.", "A calculation may also rest on runs that weren't added for it."]}}